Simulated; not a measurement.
{"formula": "BiSbTe3", "space_group": "R3m", "property": "point defect", "of": {"defect": "F on Te's site", "site": ["Te", "3a", 0, 0, 0.3893]}, "method": {"name": "HSE06 supercell at one k-point, with the atoms held where r²SCAN+rVV10 left them after a search in PBEsol, and corrected for its size", "program": "VASP 6.6.1, with our DFT code for the band gap and the permittivities, and pydefect 0.10.1 for the correction", "known_error": "Twenty donors' levels were 0.13 eV from measured ones on average, but the eight deeper than 0.1 eV were 0.3 off and the worst 1.2."}, "notes": ["Only the nearest neighbours are listed, so longer bonds may be left out.", "A shallow level's depth isn't the hybrid's own, since the model takes its mass and permittivity from the study in r²SCAN.", "The remaining notes are on the crystal's structure and ground state.", "Without spin–orbit coupling, the gap in r²SCAN+rVV10 of a compound of Pb, Bi or Po can be far wider than the real one, as it is in PbTe and Bi₂Te₃.", "With spin–orbit coupling a gap in r²SCAN+rVV10 is usually too narrow, so it needn't be nearer the real one than the gap without."], "values": {"host_band_gap_eV": 0.64, "stable_charges": [1, 0], "transition_levels": [{"charges": "+1/0", "above_valence_band_eV": 0.64, "below_conduction_band_eV": 0.0, "kind": "shallow donor"}]}, "structure": {"cell": {"a": 4.338, "c": 31.251}, "sites": [["Bi", "3a", 0, 0, 0], ["Sb", "3a", 0, 0, 0.2046], ["Te", "3a", 0, 0, 0.3893], ["Te", "3a", 0, 0, 0.6006], ["Te", "3a", 0, 0, 0.8181]], "relaxed_in": "r²SCAN+rVV10", "starting_structure": "a calculated one from the Materials Project"}, "ground_state": {"method": "r²SCAN+rVV10", "program": "our DFT code", "energy_above_hull_meV_per_atom": 2, "magnetic_order": "none"}, "notes_on_the_results": {"notes": ["Charges from +1 to −1 were calculated, in a supercell of 50 atoms whose images lie 11.5 Å apart. There, at one mean-value k-point, away from Γ, VASP relaxed eleven defect structures with PBEsol, and then, with r²SCAN+rVV10, the best at each charge that the defect held. A relaxation stops, often at its first step in the second functional, once it is predicted to gain under 4 meV more in the first or 8 meV in the second, and that gain is counted. One that runs out of steps may have up to 50 meV left. The size correction (after Kumagai and Oba) uses a static permittivity of 23 to 150 by axis, from our DFT code's perturbation theory with r²SCAN. That functional gives this crystal a direct gap of only 0.51 eV, so the permittivity is a rough one, from a coarse k-mesh that avoids the points of high symmetry. Of three sites it is on the one that is lowest at a charge of +1, by 0.11 and 0.14 eV in PBEsol. Its other charges were started only there, and on another site its levels may differ.", "VASP then ran HSE06 on two of the defect's structures and on the perfect cell, with the atoms held. Those are the states that were stable in r²SCAN or might become so, and the hybrid hasn't tested any other charge. The valence-band top is the perfect cell's highest level, moved by r²SCAN's step from its k-point to the true top, and the gap of 0.6 eV is HSE06's by our DFT code. Spin–orbit coupling is left out, and may narrow that gap by up to about 1 eV.", "As the Fermi level rises through the gap, the defect's charge goes from +1 to 0. (+1/0) is shallow: no deeper state of its electron was found, and a hydrogen-like model with a calculated band mass of 0.19 free-electron masses binds it by under 0.01 eV. No negative state was found to be stable in the gap (though the crossing (+1/−1) lies only 0.04 eV inside the conduction band).", "Counting from the valence-band top, the study from r²SCAN+rVV10's energies, in the same gap, has (+1/−1) at 0.59 eV.", "At a charge of +1, it has 3 Bi at 2.55 to 2.58 Å, where Te had 3 Bi at 3.05 Å, and lies 1.2 Å off the site.", "At a charge of −1 the extra electrons spread widely from each of the search's usual starting structures that settled in PBEsol, whose conduction band lies too low. So four distorted starting structures were relaxed again at a k-point where that band lies 0.39 eV higher. The lowest structure that kept those electrons localised was relaxed in r²SCAN+rVV10 at the usual k-point, and kept them there too."]}, "run_times": {"this_property": ["Our DFT code, r²SCAN single point, 2 runs (5 atoms): 9 s (64 k-points) and 10 s (338 k-points) on 4 vCPUs.", "Our DFT code, r²SCAN single point with band energies, 4 runs (5 atoms): from 8 s (144 k-points, bands at 14 k-points) to 15 s (144 k-points, bands at 88 k-points) on 4 vCPUs, summing to 39 s.", "Our DFT code, HSE06 single point with band energies (5 atoms, 100 k-points, bands at 9 k-points): 97 s on 16 vCPUs (AMD EPYC).", "Our DFT code, r²SCAN DFPT permittivity and Born charges with their ground state (5 atoms, 50 k-points): 2.5 min on 4 vCPUs (AMD EPYC).", "Our DFT code, r²SCAN DFPT Γ-point phonons with their ground state (5 atoms, 50 k-points): 6.8 min on 4 vCPUs (Intel Xeon 6975P-C).", "pydefect, finite-size charge corrections, 13 runs: 2 to 3 s each on 4 vCPUs, summing to 38 s.", "Its runs, timed or not, include those on the perfect crystal, and the semilocal search for the defect's structures."]}}